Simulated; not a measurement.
{"material": "Zr2Ir", "space_group": "I4/mcm (140)", "method": "Plane-wave PAW DFT in our DFT code, on a perfect, fully ordered crystal, which may really be disordered, or stable only at another pressure or temperature. The main method, r²SCAN, relaxed it at 0 K within its space group, and searched its primitive cell for a lower electronic or magnetic state. Its Fermi surface is in r²SCAN, PBEsol, LAK (the meta-GGA of Lebeda, Aschebrock and Kümmel), HSE06 and r²SCAN with spin–orbit coupling, all from that structure and any moments, with no further search. Spin–orbit coupling is left out unless it's named. The interpolated bands were cut into sheets at a row of energies, for a thermal mean at 295 K, and Chambers's formula was summed over the electrons' semiclassical orbits on them, without magnetic breakdown. Except in any section on phonons, the scattering isn't calculated. Every state is assumed to have either the same mean free path λ or the same relaxation time, whose size then cancels from the weak-field Hall coefficient. In r²SCAN, PBEsol and r²SCAN with spin–orbit coupling the sheets are the program's coarser ones, since the run with the usual ones failed. The Hall tensors for assumed scattering in r²SCAN, PBEsol and r²SCAN with spin–orbit coupling, at 295 K, and any bands' parts of them, come instead from further runs, in which our own code summed the weak-field limit of Chambers's formula over the sheets' triangles, with no orbits. Those sheets were cut at the usual accuracy.", "definitions": "The Hall tensor R is that of E = (R B) × J, and is negative for electrons. Its mean is a third of its trace. The Hall density is 1/|eR|, from that mean, and counts the carriers only for a single round pocket. ρλ is the resistivity times an equal path, and its mean is that of the mean conductivity. The Hall mobility is the size of the mean R over the mean resistivity, so in an anisotropic metal it mixes directions. It's left out where the anisotropy is extreme, or puts it above the mobility for every choice of axes. The ballistic conductance is per area of the named plane. x lies along a, y in the plane of a and b, and z at right angles to both.", "tests": "Our tests, as shares of a Hall tensor's largest component (or of 0.5e-10 m³/C, if that is more), for assumed scattering: in the main method, finer meshes and sheets moved about 4,000 metals' tensors at 0 K by a median 0.3%, about one in 100 by over 10%, and the worst by 56%. Our own sum over the triangles stands in for the orbits where the usual sheets failed, where ρλ differs over tenfold between directions, or where the tensors at 0 and 295 K lie very far apart. In PBEsol, VASP with BoltzTraP2 repeated 131 cells of up to 8 atoms within a median 2.5% for equal paths and 5% for equal times, though a tenth were over about 20% off, and the worst 73%. The finer settings moved the mean transverse magnetoresistance at 100 T nm by a median 0.3% of itself and up to 20%, where it's over 0.001%. HSE06's k-mesh is twice as coarse as the others', and neither it nor the phonons' meshes were tested.", "lab_check": "Our Hall coefficients missed their lab check, which was fixed beforehand for equal paths. In 15 nonmagnetic compounds at room temperature, two of them silicides and none an aluminide, the main method's differed from the measured ones by a median 59%, with one sign wrong, and 5 of 14 elements' signs were wrong too. For equal times the compounds' differed by 57%, with no sign wrong. With the phonons' own scattering they differed by 39%, with no sign wrong, in the 14 that gave a value. Most of the measurements are of films or were read off figures, and three doubtful ones were left out. Other studies of three of our worst misses, which we looked for only afterwards, differ from those used by up to tenfold and lie nearer to ours, so these figures may overstate our errors up to twofold.", "series": ["The Ir–Zr system: Hall coefficients", "Crystals in I4/mcm with 4 Zr and 2 X in the primitive cell: Hall coefficients"], "doubts": ["Some of these results are doubtful; see the notes after them."], "with_the_phonons'_scattering": {"method": "The linearised Boltzmann equation was solved at 295 K, at each functional's own 0 K lattice and without spin–orbit coupling, with harmonic phonons and their couplings from density-functional perturbation theory. It leaves out thermal expansion, anharmonicity, defects and all other scattering. The mean free path is ρλ over the resistivity, averaged over three axes.", "no_result": {"r²SCAN": "Its harmonic phonons have imaginary modes, of up to 8.5i meV, beside which the scattering has no converged value."}}, "Hall_coefficient_at_295_K_for_assumed_scattering_1e-10_m3_C": {"r²SCAN": {"equal_mean_free_paths": {"field along a": -0.196, "field along c": -1.93, "mean": -0.773}, "equal_relaxation_times": {"field along a": 3.43, "field along c": -4.48, "mean": 0.79}}, "PBEsol": {"equal_mean_free_paths": {"field along a": -0.466, "field along c": -2.16, "mean": -1.03}, "equal_relaxation_times": {"field along a": 3.08, "field along c": -4.53, "mean": 0.54}}, "LAK": {"equal_mean_free_paths": {"field along a": -0.113, "field along c": -1.83, "mean": -0.685}, "equal_relaxation_times": {"field along a": 3.42, "field along c": -4.42, "mean": 0.807}}, "HSE06": {"equal_mean_free_paths": {"field along a": 0.401, "field along c": -2.15, "mean": -0.448}, "equal_relaxation_times": {"field along a": 3.24, "field along c": -4.84, "mean": 0.547}}, "r²SCAN with spin–orbit coupling": {"equal_mean_free_paths": {"field along a": -0.952, "field along c": -2.39, "mean": -1.43}, "equal_relaxation_times": {"field along a": 2.06, "field along c": -5.84, "mean": -0.574}}}, "its_mean_for_equal_paths": {"sign": "All 5 methods with a value have it negative, though they share that assumption.", "range_across_methods_1e-10_m3_C": 0.982, "as_percent_of_their_mean_size": 110.0, "equal_times_give_the_opposite_sign_in": ["r²SCAN", "PBEsol", "LAK", "HSE06"]}, "from_that_mean": {"r²SCAN with spin–orbit coupling": {"sign": "as of electrons", "Hall_density_1e22_per_cm3": 4.36, "Hall_density_per_atom": 0.887, "Hall_mobility_for_each_nm_of_path_cm2_V_s": 0.936}}, "by_band_in_r²SCAN_for_equal_paths": {"about": "The bands near the Fermi level, upwards in energy, but for those with next to no part. Two that a screw axis sticks together on a face of the zone count as one.", "bands": [{"percent_of_the_conductivity": 2.8, "part_of_the_mean_Hall_coefficient_1e-10_m3_C": 0.461}, {"percent_of_the_conductivity": 46.8, "part_of_the_mean_Hall_coefficient_1e-10_m3_C": 2.5}, {"percent_of_the_conductivity": 48.2, "part_of_the_mean_Hall_coefficient_1e-10_m3_C": -3.44}, {"percent_of_the_conductivity": 2.2, "part_of_the_mean_Hall_coefficient_1e-10_m3_C": -0.296}]}, "magnetoresistance": {"about": "The rise of the resistivity in a field, in % and to no finer than 0.001, for equal paths. It depends only on the field times the path. A mean is over fields and currents along x, y and z. These values have no lab check.", "transverse_mean": {"r²SCAN": {"100 T nm": 1.8, "1000 T nm": 47.0}, "PBEsol": {"100 T nm": 2.0, "1000 T nm": 51.0}, "LAK": {"100 T nm": 1.8, "1000 T nm": 45.0}, "HSE06": {"100 T nm": 1.6, "1000 T nm": 42.0}, "r²SCAN with spin–orbit coupling": {"100 T nm": 1.7, "1000 T nm": 46.0}}, "longitudinal_mean": {"r²SCAN": {"100 T nm": 0.89, "1000 T nm": 15.0}, "PBEsol": {"100 T nm": 0.96, "1000 T nm": 17.0}, "LAK": {"100 T nm": 0.86, "1000 T nm": 14.0}, "HSE06": {"100 T nm": 0.82, "1000 T nm": 13.0}, "r²SCAN with spin–orbit coupling": {"100 T nm": 0.78, "1000 T nm": 16.0}}, "in_r²SCAN_at_100_T_nm": {"field along x": {"current along x": 0.95, "current along y": 2.0, "current along z": 1.8}, "field along y": {"current along x": 2.0, "current along y": 0.94, "current along z": 1.8}, "field along z": {"current along x": 1.6, "current along y": 1.6, "current along z": 0.77}}}, "Fermi_surface": {"r²SCAN": {"rho_lambda_1e-16_ohm_m2": {"along a": 14.7, "along c": 13.4, "mean": 14.2}, "mean_speed_1e5_m_s": 3.35, "ballistic_conductance_1e15_S_m2": {"(001)": 0.521, "(100)": 0.506, "(110)": 0.507, "(101)": 0.541, "(111)": 0.536}}, "PBEsol": {"rho_lambda_1e-16_ohm_m2": {"along a": 14.5, "along c": 12.8, "mean": 13.9}, "mean_speed_1e5_m_s": 3.04, "ballistic_conductance_1e15_S_m2": {"(001)": 0.535, "(100)": 0.513, "(110)": 0.512, "(101)": 0.56, "(111)": 0.552}}, "LAK": {"rho_lambda_1e-16_ohm_m2": {"along a": 14.3, "along c": 14.3, "mean": 14.3}, "mean_speed_1e5_m_s": 3.44, "ballistic_conductance_1e15_S_m2": {"(001)": 0.5, "(100)": 0.516, "(110)": 0.515, "(101)": 0.531, "(111)": 0.531}}, "HSE06": {"rho_lambda_1e-16_ohm_m2": {"along a": 14.8, "along c": 15.7, "mean": 15.1}, "mean_speed_1e5_m_s": 4.05, "ballistic_conductance_1e15_S_m2": {"(001)": 0.466, "(100)": 0.501, "(110)": 0.492, "(101)": 0.499, "(111)": 0.502}}, "r²SCAN with spin–orbit coupling": {"rho_lambda_1e-16_ohm_m2": {"along a": 15.7, "along c": 14.5, "mean": 15.3}, "mean_speed_1e5_m_s": 2.93, "ballistic_conductance_1e15_S_m2": {"(001)": 0.482, "(100)": 0.471, "(110)": 0.472, "(101)": 0.502, "(111)": 0.498}}}, "at_0_K": {"Hall_coefficient_1e-10_m3_C": {"r²SCAN": {"equal_mean_free_paths": {"field along a": -1.02, "field along c": -3.97, "mean": -2.0}, "equal_relaxation_times": {"field along a": 3.45, "field along c": -5.03, "mean": 0.624}}}, "largest_change_of_a_component_with_finer_meshes_and_sheets_in_r²SCAN": {"equal_mean_free_paths": {"1e-10_m3_C": 0.009, "percent_of_the_largest_component": 0.2}, "equal_relaxation_times": {"1e-10_m3_C": 0.003, "percent_of_the_largest_component": 0.1}}}, "copper_calculated_likewise": {"Hall_coefficient_at_295_K_1e-10_m3_C": {"with_the_phonons'_scattering": {"r²SCAN": -0.399, "PBEsol": -0.389, "RPBE": -0.477}, "equal_mean_free_paths": {"r²SCAN": -0.357, "PBEsol": -0.358, "LAK": -0.35, "HSE06": -0.375}, "equal_relaxation_times": {"r²SCAN": -0.452, "PBEsol": -0.453, "LAK": -0.444, "HSE06": -0.472}}, "transverse_magnetoresistance_at_100_T_nm_percent": {"r²SCAN": 0.027, "PBEsol": 0.027, "LAK": 0.027, "HSE06": 0.028}}, "structure_in_r²SCAN": {"conventional_cell": {"lengths_A": [6.5056, 6.5056, 5.7721], "angles_deg": [90.0, 90.0, 90.0]}, "primitive_vectors_A": [[-3.2528, 3.2528, 2.8861], [3.2528, -3.2528, 2.8861], [3.2528, 3.2528, -2.8861]], "fractional_sites": [["Zr", 0.6733, 0.1733, 0.8467], ["Zr", 0.3267, 0.8267, 0.1533], ["Zr", 0.1733, 0.3267, 0.5], ["Zr", 0.8267, 0.6733, 0.5], ["Ir", 0.25, 0.25, 0.0], ["Ir", 0.75, 0.75, 0.0]]}, "notes_on_the_results": {"doubts": ["In HSE06 the program warned of a possible lower state, with a gap or unpaired spins, though true metals can get that warning too. None was searched for.", "Its lattice has imaginary harmonic phonons at 295 K in r²SCAN, of up to 8.5i meV. Whether the real crystal keeps this structure wasn't calculated.", "The mean Hall coefficient's sign depends on the scattering: r²SCAN's for equal paths is the opposite of that for equal times, and so may be wrong.", "In r²SCAN its bands' parts of the mean Hall coefficient for equal paths nearly cancel, so unequal scattering could change even its sign."]}, "run_times": ["r²SCAN relaxation of the crystal, with a search for lower electronic states, in our DFT code (6 atoms): 258 s on 32 vCPUs (AMD EPYC).", "r²SCAN Fermi sheets at 295 K, with their orbits in a magnetic field, in our DFT code, in which at least one calculation stopped for want of memory: 85 s on 16 vCPUs (AMD EPYC).", "r²SCAN Fermi sheets at 295 K, with their orbits in a magnetic field, in our DFT code (6 atoms): 113 s on 16 vCPUs (Intel Xeon).", "r²SCAN Fermi sheets at 0 K, with their orbits in a magnetic field, in our DFT code, 2 runs (6 atoms): 32 to 44 s each on 16 vCPUs (AMD EPYC, Intel Xeon).", "PBEsol Fermi sheets at 295 K, with their orbits in a magnetic field, in our DFT code, in which at least one calculation stopped for want of memory: 70 s on 16 vCPUs (AMD EPYC).", "PBEsol Fermi sheets at 295 K, with their orbits in a magnetic field, in our DFT code (6 atoms): 55 s on 16 vCPUs (AMD EPYC).", "LAK Fermi sheets at 295 K, with their orbits in a magnetic field, in our DFT code (6 atoms): 274 s on 16 vCPUs (Intel Xeon).", "HSE06 Fermi sheets at 295 K, with their orbits in a magnetic field, in our DFT code (6 atoms): 224 s on 16 vCPUs (AMD EPYC).", "r²SCAN with spin–orbit coupling Fermi sheets at 295 K, with their orbits in a magnetic field, in our DFT code, in which at least one calculation stopped for want of memory: 137 s on 16 vCPUs (Intel Xeon).", "r²SCAN with spin–orbit coupling Fermi sheets at 295 K, with their orbits in a magnetic field, in our DFT code (6 atoms): 77 s on 16 vCPUs (Intel Xeon).", "r²SCAN phonons and their Hall coefficient, in our DFT code (6 atoms): 2,735 s on 32 vCPUs (Intel Xeon).", "r²SCAN Fermi sheets at 295 K, for the sum over their triangles, in our DFT code (6 atoms): 202 s on 16 vCPUs (AMD EPYC).", "PBEsol Fermi sheets at 295 K, for the sum over their triangles, in our DFT code (6 atoms): 398 s on 16 vCPUs (Intel Xeon).", "r²SCAN with spin–orbit coupling Fermi sheets at 295 K, for the sum over their triangles, in our DFT code (6 atoms): 1,507 s on 16 vCPUs (Intel Xeon)."]}